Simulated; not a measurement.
{"material": "amorphous Pr₀.₇Al₀.₃O₁.₅ on 4H-SiC", "family": "amorphous insulators on GaN and silicon carbide", "design": {"channel": "4H-SiC", "host": "Pr", "guest": "Al", "share": 0.3, "nitrogen": 0}, "what": "one periodic stack of amorphous Pr₀.₇Al₀.₃O₁.₅ and 4H-SiC(0001), with two interfaces", "formula": "Al12Pr28C120H24O72Si120", "method": "Quenched from the melt with the learned potential PET-MAD, and partly relaxed in r²SCAN (our DFT code) with the channel's inner planes held. The barriers use this stack's line-up, HSE06 edges for the channel, and dielectric-dependent PBE0 edges for the vibrating glass. The channel is two mirrored halves, whose backs are capped with hydrogen and face each other across a gap.", "check_against_measurements": {"summary": "Barriers for holes were compared with 18 photoemission values from three groups, mostly of simple oxides on GaN. A change of insulator within one group's values was 0.63 eV off, against 1.03 eV for predicting no change, but among the metal oxides alone it was hardly better than predicting no change. Barriers for electrons failed the same check (1.6 eV off, no better than no change), and oxynitrides, the interface's own dipole and the other properties are unchecked.", "properties": {"barrier for holes": {"bar": "missed, with an error in a change of 0.63 eV, where 0.5 was allowed and predicting no change gives 1.03", "least_change_taken_as_resolved": "0.65 eV"}}, "failed": {"barrier for electrons": "an error in a change of 1.63 eV, against a bar of 0.50 and 1.60 for predicting no change"}}, "known_limit": "Against 12 measured cases on GaN and SiC, ten of this method's conduction edges were within about 0.8 eV, as often high as low. MgO's was about 3 eV too low, and that of an oxide of Al and Ti 1.5 eV too high. So a change in the barrier for electrons between insulators was no better than predicting none. Where our DFT code holds a lanthanide's 4f shell in the core, it uses pslibrary's PAW files with an added f projector. That projector was set by agreement with VASP, so a repeat in VASP isn't wholly independent.", "caveats": ["The learned potential treated Pr as La. DFT has Pr with its 4f shell in the core, so the edges leave out any 4f levels.", "By our own rule, a cell is partly crystallised if its cations' strongest Bragg peak is over half a perfect crystal's. Glassy ones have 0.15 to 0.4 of it, and some lie between.", "The hybrid's gaps of these glasses can miss those of real films by about 2 eV either way. Silica's is 9.9 eV against a measured 8.9 (Afanas'ev and Stesmans, 2000), and MgO's barriers on GaN are 2.3 eV for holes and 0.1 for electrons, against a measured 1.2 and 2.8 (Supardan and colleagues, 2019)."], "quench_ps": 13.8, "partly_crystallised": false, "strongest_bragg_peak_of_the_cations": 0.271, "barriers_ev": {"electrons": 1.164, "holes": 1.043}, "r2scan_gap_at_one_k_point_ev": 1.128, "largest_force_left_ev_angstrom": 0.072, "structure_from_learned_potential": {"lattice_angstrom": [[9.228, 5.328, 0.0], [-9.228, 5.328, 0.0], [0.0, 0.0, 47.414]], "sites_fractional": [["Si", 0.0031, 0.4987, 0.5785], ["Si", 0.1659, 0.8341, 0.58], ["Si", 0.0005, 0.0012, 0.5781], ["Si", 0.1693, 0.3368, 0.5786], ["Si", 0.3332, 0.6706, 0.5732], ["Si", 0.3377, 0.1727, 0.5787], ["Si", 0.5032, 0.5034, 0.5747], ["Si", 0.6665, 0.8345, 0.5765], ["Si", 0.4985, 0.9997, 0.5798], ["Si", 0.6677, 0.3359, 0.5789], ["Si", 0.8356, 0.6687, 0.5782], ["Si", 0.832, 0.165, 0.5796], ["C", 0.1649, 0.6692, 0.5642], ["C", 0.333, 0.0019, 0.5661], ["C", 0.1686, 0.1687, 0.5657], ["C", 0.334, 0.5017, 0.5634], ["C", 0.5022, 0.8377, 0.5639], ["C", 0.5019, 0.335, 0.5636], ["C", 0.67, 0.6696, 0.5636], ["C", 0.8339, 0.0012, 0.5644], ["C", 0.6661, 0.1673, 0.566], ["C", 0.8356, 0.5014, 0.5656], ["C", 0.0015, 0.8347, 0.5648], ["C", 0.0002, 0.3313, 0.5651], ["Si", 0.1662, 0.6673, 0.5246], ["Si", 0.3331, 0.0004, 0.5257], ["Si", 0.1668, 0.1668, 0.5254], ["Si", 0.3328, 0.5002, 0.524], ["Si", 0.5003, 0.8344, 0.5243], ["Si", 0.5003, 0.3328, 0.5245], ["Si", 0.668, 0.6675, 0.5243], ["Si", 0.8336, 0.0006, 0.5249], ["Si", 0.6665, 0.1667, 0.5257], ["Si", 0.8337, 0.5002, 0.5254], ["Si", 0.0004, 0.8335, 0.5251], ["Si", 0.9995, 0.3324, 0.5253], ["C", 0.1667, 0.5, 0.5117], ["C", 0.3333, 0.8333, 0.5117], ["C", 0.1667, 1.0, 0.5117], ["C", 0.3333, 0.3333, 0.5117], ["C", 0.5, 0.6667, 0.5117], ["C", 0.5, 0.1667, 0.5117], ["C", 0.6667, 0.5, 0.5117], ["C", 0.8333, 0.8333, 0.5117], ["C", 0.6667, 1.0, 0.5117], ["C", 0.8333, 0.3333, 0.5117], ["C", 0.0, 0.6667, 0.5117], ["C", 0.0, 0.1667, 0.5117], ["Si", 0.1667, 0.5, 0.4718], ["Si", 0.3333, 0.8333, 0.4718], ["Si", 0.1667, 1.0, 0.4718], ["Si", 0.3333, 0.3333, 0.4718], ["Si", 0.5, 0.6667, 0.4718], ["Si", 0.5, 0.1667, 0.4718], ["Si", 0.6667, 0.5, 0.4718], ["Si", 0.8333, 0.8333, 0.4718], ["Si", 0.6667, 1.0, 0.4718], ["Si", 0.8333, 0.3333, 0.4718], ["Si", 0.0, 0.6667, 0.4718], ["Si", 0.0, 0.1667, 0.4718], ["C", 0.1667, 0.6667, 0.4585], ["C", 0.3333, 0.0, 0.4585], ["C", 0.1667, 0.1667, 0.4585], ["C", 0.3333, 0.5, 0.4585], ["C", 0.5, 0.8333, 0.4585], ["C", 0.5, 0.3333, 0.4585], ["C", 0.6667, 0.6667, 0.4585], ["C", 0.8333, 0.0, 0.4585], ["C", 0.6667, 0.1667, 0.4585], ["C", 0.8333, 0.5, 0.4585], ["C", 0.0, 0.8333, 0.4585], ["C", 0.0, 0.3333, 0.4585], ["Si", 0.1667, 0.6667, 0.4187], ["Si", 0.3333, 0.0, 0.4187], ["Si", 0.1667, 0.1667, 0.4187], ["Si", 0.3333, 0.5, 0.4187], ["Si", 0.5, 0.8333, 0.4187], ["Si", 0.5, 0.3333, 0.4187], ["Si", 0.6667, 0.6667, 0.4187], ["Si", 0.8333, 0.0, 0.4187], ["Si", 0.6667, 0.1667, 0.4187], ["Si", 0.8333, 0.5, 0.4187], ["Si", 0.0, 0.8333, 0.4187], ["Si", 0.0, 0.3333, 0.4187], ["C", 1.0, 0.5, 0.4055], ["C", 0.1667, 0.8333, 0.4055], ["C", 0.0, 0.0, 0.4055], ["C", 0.1667, 0.3333, 0.4055], ["C", 0.3333, 0.6667, 0.4055], ["C", 0.3333, 0.1667, 0.4055], ["C", 0.5, 0.5, 0.4055], ["C", 0.6667, 0.8333, 0.4055], ["C", 0.5, 1.0, 0.4055], ["C", 0.6667, 0.3333, 0.4055], ["C", 0.8333, 0.6667, 0.4055], ["C", 0.8333, 0.1667, 0.4055], ["Si", 1.0, 0.5, 0.3656], ["Si", 0.1667, 0.8333, 0.3656], ["Si", 0.0, 0.0, 0.3656], ["Si", 0.1667, 0.3333, 0.3656], ["Si", 0.3333, 0.6667, 0.3656], ["Si", 0.3333, 0.1667, 0.3656], ["Si", 0.5, 0.5, 0.3656], ["Si", 0.6667, 0.8333, 0.3656], ["Si", 0.5, 1.0, 0.3656], ["Si", 0.6667, 0.3333, 0.3656], ["Si", 0.8333, 0.6667, 0.3656], ["Si", 0.8333, 0.1667, 0.3656], ["C", 0.1667, 0.6667, 0.3523], ["C", 0.3333, 0.0, 0.3523], ["C", 0.1667, 0.1667, 0.3523], ["C", 0.3333, 0.5, 0.3523], ["C", 0.5, 0.8333, 0.3523], ["C", 0.5, 0.3333, 0.3523], ["C", 0.6667, 0.6667, 0.3523], ["C", 0.8333, 0.0, 0.3523], ["C", 0.6667, 0.1667, 0.3523], ["C", 0.8333, 0.5, 0.3523], ["C", 0.0, 0.8333, 0.3523], ["C", 0.0, 0.3333, 0.3523], ["H", 0.1667, 0.6667, 0.3297], ["H", 0.3333, 0.0, 0.3297], ["H", 0.1667, 0.1667, 0.3297], ["H", 0.3333, 0.5, 0.3297], ["H", 0.5, 0.8333, 0.3297], ["H", 0.5, 0.3333, 0.3297], ["H", 0.6667, 0.6667, 0.3297], ["H", 0.8333, 0.0, 0.3297], ["H", 0.6667, 0.1667, 0.3297], ["H", 0.8333, 0.5, 0.3297], ["H", 0.0, 0.8333, 0.3297], ["H", 0.0, 0.3333, 0.3297], ["Si", 0.0, 0.5, 0.9988], ["Si", 0.1636, 0.8317, 0.0009], ["Si", 0.0006, 0.0022, 0.0001], ["Si", 0.164, 0.3363, 0.0005], ["Si", 0.3315, 0.6665, 0.9986], ["Si", 0.3306, 0.1667, 0.0006], ["Si", 0.4973, 0.5009, 0.0004], ["Si", 0.6661, 0.8323, 0.9995], ["Si", 0.4963, 0.0016, 0.9998], ["Si", 0.6653, 0.3359, 0.9988], ["Si", 0.8356, 0.6686, 0.0008], ["Si", 0.8307, 0.1667, 0.0006], ["C", 0.1661, 0.6662, 0.0128], ["C", 0.3308, 0.9998, 0.0137], ["C", 0.1656, 0.1686, 0.0131], ["C", 0.3327, 0.5023, 0.0132], ["C", 0.499, 0.834, 0.0116], ["C", 0.4984, 0.3338, 0.0127], ["C", 0.6661, 0.6668, 0.0132], ["C", 0.8322, 0.9995, 0.0132], ["C", 0.6639, 0.1683, 0.0123], ["C", 0.8333, 0.4999, 0.0127], ["C", 0.9996, 0.8354, 0.0133], ["C", 0.9966, 0.3334, 0.0133], ["Si", 0.1667, 0.6663, 0.0529], ["Si", 0.333, 0.9999, 0.0534], ["Si", 0.1664, 0.1669, 0.0532], ["Si", 0.3334, 0.5007, 0.0531], ["Si", 0.4996, 0.8332, 0.0526], ["Si", 0.4999, 0.3335, 0.053], ["Si", 0.6665, 0.6668, 0.0532], ["Si", 0.8332, 0.9998, 0.0532], ["Si", 0.6662, 0.1673, 0.0529], ["Si", 0.8334, 0.4996, 0.0529], ["Si", 0.9998, 0.8337, 0.0534], ["Si", 0.9993, 0.3335, 0.0531], ["C", 0.1667, 0.5, 0.0663], ["C", 0.3333, 0.8333, 0.0663], ["C", 0.1667, 1.0, 0.0663], ["C", 0.3333, 0.3333, 0.0663], ["C", 0.5, 0.6667, 0.0663], ["C", 0.5, 0.1667, 0.0663], ["C", 0.6667, 0.5, 0.0663], ["C", 0.8333, 0.8333, 0.0663], ["C", 0.6667, 1.0, 0.0663], ["C", 0.8333, 0.3333, 0.0663], ["C", 0.0, 0.6667, 0.0663], ["C", 0.0, 0.1667, 0.0663], ["Si", 0.1667, 0.5, 0.1062], ["Si", 0.3333, 0.8333, 0.1062], ["Si", 0.1667, 1.0, 0.1062], ["Si", 0.3333, 0.3333, 0.1062], ["Si", 0.5, 0.6667, 0.1062], ["Si", 0.5, 0.1667, 0.1062], ["Si", 0.6667, 0.5, 0.1062], ["Si", 0.8333, 0.8333, 0.1062], ["Si", 0.6667, 1.0, 0.1062], ["Si", 0.8333, 0.3333, 0.1062], ["Si", 0.0, 0.6667, 0.1062], ["Si", 0.0, 0.1667, 0.1062], ["C", 0.1667, 0.6667, 0.1195], ["C", 0.3333, 0.0, 0.1195], ["C", 0.1667, 0.1667, 0.1195], ["C", 0.3333, 0.5, 0.1195], ["C", 0.5, 0.8333, 0.1195], ["C", 0.5, 0.3333, 0.1195], ["C", 0.6667, 0.6667, 0.1195], ["C", 0.8333, 0.0, 0.1195], ["C", 0.6667, 0.1667, 0.1195], ["C", 0.8333, 0.5, 0.1195], ["C", 0.0, 0.8333, 0.1195], ["C", 0.0, 0.3333, 0.1195], ["Si", 0.1667, 0.6667, 0.1593], ["Si", 0.3333, 0.0, 0.1593], ["Si", 0.1667, 0.1667, 0.1593], ["Si", 0.3333, 0.5, 0.1593], ["Si", 0.5, 0.8333, 0.1593], ["Si", 0.5, 0.3333, 0.1593], ["Si", 0.6667, 0.6667, 0.1593], ["Si", 0.8333, 0.0, 0.1593], ["Si", 0.6667, 0.1667, 0.1593], ["Si", 0.8333, 0.5, 0.1593], ["Si", 0.0, 0.8333, 0.1593], ["Si", 0.0, 0.3333, 0.1593], ["C", 1.0, 0.5, 0.1725], ["C", 0.1667, 0.8333, 0.1725], ["C", 0.0, 0.0, 0.1725], ["C", 0.1667, 0.3333, 0.1725], ["C", 0.3333, 0.6667, 0.1725], ["C", 0.3333, 0.1667, 0.1725], ["C", 0.5, 0.5, 0.1725], ["C", 0.6667, 0.8333, 0.1725], ["C", 0.5, 1.0, 0.1725], ["C", 0.6667, 0.3333, 0.1725], ["C", 0.8333, 0.6667, 0.1725], ["C", 0.8333, 0.1667, 0.1725], ["Si", 1.0, 0.5, 0.2124], ["Si", 0.1667, 0.8333, 0.2124], ["Si", 0.0, 0.0, 0.2124], ["Si", 0.1667, 0.3333, 0.2124], ["Si", 0.3333, 0.6667, 0.2124], ["Si", 0.3333, 0.1667, 0.2124], ["Si", 0.5, 0.5, 0.2124], ["Si", 0.6667, 0.8333, 0.2124], ["Si", 0.5, 1.0, 0.2124], ["Si", 0.6667, 0.3333, 0.2124], ["Si", 0.8333, 0.6667, 0.2124], ["Si", 0.8333, 0.1667, 0.2124], ["C", 0.1667, 0.6667, 0.2257], ["C", 0.3333, 0.0, 0.2257], ["C", 0.1667, 0.1667, 0.2257], ["C", 0.3333, 0.5, 0.2257], ["C", 0.5, 0.8333, 0.2257], ["C", 0.5, 0.3333, 0.2257], ["C", 0.6667, 0.6667, 0.2257], ["C", 0.8333, 0.0, 0.2257], ["C", 0.6667, 0.1667, 0.2257], ["C", 0.8333, 0.5, 0.2257], ["C", 0.0, 0.8333, 0.2257], ["C", 0.0, 0.3333, 0.2257], ["H", 0.1667, 0.6667, 0.2483], ["H", 0.3333, 0.0, 0.2483], ["H", 0.1667, 0.1667, 0.2483], ["H", 0.3333, 0.5, 0.2483], ["H", 0.5, 0.8333, 0.2483], ["H", 0.5, 0.3333, 0.2483], ["H", 0.6667, 0.6667, 0.2483], ["H", 0.8333, 0.0, 0.2483], ["H", 0.6667, 0.1667, 0.2483], ["H", 0.8333, 0.5, 0.2483], ["H", 0.0, 0.8333, 0.2483], ["H", 0.0, 0.3333, 0.2483], ["O", 0.7716, 0.9894, 0.7797], ["Pr", 0.4916, 0.6567, 0.923], ["O", 0.3268, 0.6579, 0.9635], ["O", 0.5227, 0.4213, 0.6614], ["O", 0.5251, 0.1235, 0.88], ["Pr", 0.3612, 0.5032, 0.8268], ["O", 0.0999, 0.6247, 0.7315], ["O", 0.9933, 0.0057, 0.9647], ["O", 0.5019, 0.5033, 0.609], ["Pr", 0.4689, 0.8599, 0.7838], ["O", 0.0264, 0.1998, 0.8704], ["O", 0.4998, 0.4122, 0.7891], ["Pr", 0.8561, 0.1449, 0.7395], ["O", 0.182, 0.5291, 0.6625], ["Al", 0.5526, 0.3617, 0.82], ["O", 0.2767, 0.9734, 0.9159], ["O", 0.8312, 0.607, 0.6882], ["Al", 0.85, 0.3657, 0.8193], ["Al", 0.1654, 0.5477, 0.9432], ["O", 0.4941, 0.0917, 0.6734], ["O", 0.745, 0.4527, 0.8201], ["O", 0.8351, 0.8726, 0.719], ["Pr", 0.0165, 0.7833, 0.7225], ["O", 0.8629, 0.3241, 0.7841], ["Al", 0.9133, 0.9735, 0.6872], ["O", 0.5198, 0.8765, 0.9133], ["O", 0.4522, 0.8633, 0.7355], ["Pr", 0.2494, 0.0229, 0.7949], ["O", 0.4331, 0.5641, 0.7205], ["Pr", 0.4164, 0.0569, 0.7258], ["O", 0.4004, 0.3096, 0.9035], ["O", 0.184, 0.8043, 0.6814], ["Pr", 0.6722, 0.3416, 0.6864], ["O", 0.7079, 0.2306, 0.7267], ["Pr", 0.3439, 0.8439, 0.8832], ["O", 0.5107, 0.5072, 0.9653], ["O", 0.1639, 0.3485, 0.9667], ["Pr", 0.755, 0.765, 0.7796], ["O", 0.9159, 0.6189, 0.8769], ["O", 0.8337, 0.0408, 0.9173], ["O", 0.1604, 0.8265, 0.6142], ["Pr", 0.2594, 0.0063, 0.6522], ["O", 0.8261, 0.1537, 0.6138], ["Al", 0.9112, 0.026, 0.8859], ["O", 0.773, 0.2132, 0.8404], ["Pr", 0.6338, 0.6506, 0.6925], ["O", 0.4907, 0.4135, 0.8489], ["Pr", 0.3302, 0.376, 0.7498], ["Pr", 0.6506, 0.1234, 0.9252], ["Al", 0.8343, 0.9995, 0.9526], ["O", 0.832, 0.6232, 0.7574], ["O", 0.4572, 0.6785, 0.8686], ["O", 0.8338, 0.6622, 0.9661], ["Pr", 0.9432, 0.1016, 0.821], ["O", 0.0914, 0.0184, 0.681], ["O", 0.1422, 0.6507, 0.9141], ["Al", 0.5112, 0.3635, 0.6271], ["O", 0.6787, 0.8396, 0.9643], ["O", 0.0355, 0.9724, 0.8957], ["Pr", 0.2014, 0.2326, 0.9307], ["O", 0.9862, 0.9887, 0.6125], ["O", 0.4787, 0.0087, 0.9651], ["O", 0.8193, 0.1472, 0.966], ["O", 0.1884, 0.3565, 0.6125], ["O", 0.0137, 0.5058, 0.9644], ["Pr", 0.0145, 0.4242, 0.8832], ["Pr", 0.6364, 0.0005, 0.652], ["O", 0.4985, 0.7573, 0.668], ["Pr", 0.3669, 0.5997, 0.6326], ["O", 0.1648, 0.8401, 0.9661], ["O", 0.9577, 0.8864, 0.8073], ["O", 0.7835, 0.9253, 0.859], ["O", 0.2128, 0.7826, 0.7945], ["O", 0.6674, 0.8281, 0.6111], ["Al", 0.8271, 0.8372, 0.6257], ["O", 0.5033, 0.3206, 0.7274], ["Al", 0.6718, 0.5153, 0.9527], ["O", 0.583, 0.7256, 0.816], ["Al", 0.6006, 0.8178, 0.8485], ["O", 0.7996, 0.8512, 0.6607], ["O", 0.0896, 0.3233, 0.7466], ["Pr", 0.2987, 0.6749, 0.7045], ["O", 0.6862, 0.5866, 0.9189], ["Pr", 0.6569, 0.4258, 0.8845], ["O", 0.6636, 0.3516, 0.9637], ["O", 0.4727, 0.0784, 0.7729], ["Al", 0.3153, 0.9923, 0.9515], ["Pr", 0.6811, 0.3713, 0.7619], ["O", 0.4902, 0.9793, 0.6137], ["O", 0.8351, 0.6845, 0.613], ["Pr", 0.0049, 0.719, 0.8338], ["Pr", 0.2814, 0.1423, 0.8676], ["O", 0.864, 0.3734, 0.662], ["O", 0.8027, 0.3371, 0.903], ["O", 0.321, 0.1508, 0.9656], ["O", 0.4846, 0.1773, 0.8266], ["Pr", 0.0086, 0.2897, 0.6491], ["O", 0.3257, 0.5648, 0.7824], ["O", 0.3579, 0.1973, 0.6133], ["O", 0.1949, 0.0035, 0.7472], ["O", 0.2161, 0.4589, 0.9167], ["Pr", 0.9953, 0.6192, 0.6509], ["Pr", 0.0987, 0.5333, 0.7735], ["O", 0.0282, 0.4906, 0.8311], ["O", 0.6544, 0.3464, 0.613], ["O", 0.0181, 0.499, 0.612], ["O", 0.8664, 0.1096, 0.6851], ["Pr", 0.9997, 0.7617, 0.9209], ["Al", 0.5844, 0.1127, 0.846], ["O", 0.1944, 0.2076, 0.8191], ["O", 0.5261, 0.9302, 0.8389], ["O", 0.212, 0.9126, 0.85]]}, "structure_after_r2scan": {"lattice_angstrom": [[9.228, 5.328, 0.0], [-9.228, 5.328, 0.0], [0.0, 0.0, 47.414]], "sites_fractional": [["Si", 0.006, 0.4973, 0.5791], ["Si", 0.1662, 0.8348, 0.5802], ["Si", 0.9995, 0.9997, 0.5785], ["Si", 0.1651, 0.3312, 0.579], ["Si", 0.3337, 0.6696, 0.5672], ["Si", 0.3364, 0.1704, 0.5794], ["Si", 0.5026, 0.5031, 0.5764], ["Si", 0.669, 0.8334, 0.5768], ["Si", 0.4965, 0.9976, 0.5806], ["Si", 0.6664, 0.3353, 0.5795], ["Si", 0.8361, 0.6671, 0.5788], ["Si", 0.8302, 0.1628, 0.5803], ["C", 0.1664, 0.669, 0.5643], ["C", 0.3329, 0.0009, 0.5664], ["C", 0.1679, 0.1666, 0.5659], ["C", 0.3327, 0.5005, 0.5641], ["C", 0.5026, 0.8357, 0.5643], ["C", 0.5005, 0.3351, 0.5643], ["C", 0.6693, 0.667, 0.5642], ["C", 0.8336, 0.0006, 0.5645], ["C", 0.6643, 0.1657, 0.5667], ["C", 0.8373, 0.5002, 0.5664], ["C", 0.0012, 0.8333, 0.5651], ["C", 0.9985, 0.3293, 0.5654], ["Si", 0.1652, 0.6672, 0.524], ["Si", 0.3331, 0.0009, 0.5259], ["Si", 0.1662, 0.1658, 0.5256], ["Si", 0.3327, 0.4986, 0.5237], ["Si", 0.5018, 0.8353, 0.5238], ["Si", 0.5004, 0.3331, 0.525], ["Si", 0.6683, 0.6667, 0.5247], ["Si", 0.834, 0.0005, 0.5251], ["Si", 0.666, 0.1668, 0.5261], ["Si", 0.8338, 0.4995, 0.5258], ["Si", 0.0004, 0.8337, 0.5254], ["Si", 0.9985, 0.3313, 0.5256], ["C", 0.1667, 0.5, 0.5117], ["C", 0.3333, 0.8333, 0.5117], ["C", 0.1667, 1.0, 0.5117], ["C", 0.3333, 0.3333, 0.5117], ["C", 0.5, 0.6667, 0.5117], ["C", 0.5, 0.1667, 0.5117], ["C", 0.6667, 0.5, 0.5117], ["C", 0.8333, 0.8333, 0.5117], ["C", 0.6667, 1.0, 0.5117], ["C", 0.8333, 0.3333, 0.5117], ["C", 0.0, 0.6667, 0.5117], ["C", 0.0, 0.1667, 0.5117], ["Si", 0.1667, 0.5, 0.4718], ["Si", 0.3333, 0.8333, 0.4718], ["Si", 0.1667, 1.0, 0.4718], ["Si", 0.3333, 0.3333, 0.4718], ["Si", 0.5, 0.6667, 0.4718], ["Si", 0.5, 0.1667, 0.4718], ["Si", 0.6667, 0.5, 0.4718], ["Si", 0.8333, 0.8333, 0.4718], ["Si", 0.6667, 1.0, 0.4718], ["Si", 0.8333, 0.3333, 0.4718], ["Si", 0.0, 0.6667, 0.4718], ["Si", 0.0, 0.1667, 0.4718], ["C", 0.1667, 0.6667, 0.4585], ["C", 0.3333, 0.0, 0.4585], ["C", 0.1667, 0.1667, 0.4585], ["C", 0.3333, 0.5, 0.4585], ["C", 0.5, 0.8333, 0.4585], ["C", 0.5, 0.3333, 0.4585], ["C", 0.6667, 0.6667, 0.4585], ["C", 0.8333, 0.0, 0.4585], ["C", 0.6667, 0.1667, 0.4585], ["C", 0.8333, 0.5, 0.4585], ["C", 0.0, 0.8333, 0.4585], ["C", 0.0, 0.3333, 0.4585], ["Si", 0.1667, 0.6667, 0.4187], ["Si", 0.3333, 0.0, 0.4187], ["Si", 0.1667, 0.1667, 0.4187], ["Si", 0.3333, 0.5, 0.4187], ["Si", 0.5, 0.8333, 0.4187], ["Si", 0.5, 0.3333, 0.4187], ["Si", 0.6667, 0.6667, 0.4187], ["Si", 0.8333, 0.0, 0.4187], ["Si", 0.6667, 0.1667, 0.4187], ["Si", 0.8333, 0.5, 0.4187], ["Si", 0.0, 0.8333, 0.4187], ["Si", 0.0, 0.3333, 0.4187], ["C", 1.0, 0.5, 0.4055], ["C", 0.1667, 0.8333, 0.4055], ["C", 0.0, 0.0, 0.4055], ["C", 0.1667, 0.3333, 0.4055], ["C", 0.3333, 0.6667, 0.4055], ["C", 0.3333, 0.1667, 0.4055], ["C", 0.5, 0.5, 0.4055], ["C", 0.6667, 0.8333, 0.4055], ["C", 0.5, 1.0, 0.4055], ["C", 0.6667, 0.3333, 0.4055], ["C", 0.8333, 0.6667, 0.4055], ["C", 0.8333, 0.1667, 0.4055], ["Si", 1.0, 0.5, 0.3656], ["Si", 0.1667, 0.8333, 0.3656], ["Si", 0.0, 0.0, 0.3656], ["Si", 0.1667, 0.3333, 0.3656], ["Si", 0.3333, 0.6667, 0.3656], ["Si", 0.3333, 0.1667, 0.3656], ["Si", 0.5, 0.5, 0.3656], ["Si", 0.6667, 0.8333, 0.3656], ["Si", 0.5, 1.0, 0.3656], ["Si", 0.6667, 0.3333, 0.3656], ["Si", 0.8333, 0.6667, 0.3656], ["Si", 0.8333, 0.1667, 0.3656], ["C", 0.1667, 0.6667, 0.3523], ["C", 0.3333, 0.0, 0.3523], ["C", 0.1667, 0.1667, 0.3523], ["C", 0.3333, 0.5, 0.3523], ["C", 0.5, 0.8333, 0.3523], ["C", 0.5, 0.3333, 0.3523], ["C", 0.6667, 0.6667, 0.3523], ["C", 0.8333, 0.0, 0.3523], ["C", 0.6667, 0.1667, 0.3523], ["C", 0.8333, 0.5, 0.3523], ["C", 0.0, 0.8333, 0.3523], ["C", 0.0, 0.3333, 0.3523], ["H", 0.1667, 0.6667, 0.3297], ["H", 0.3333, 0.0, 0.3297], ["H", 0.1667, 0.1667, 0.3297], ["H", 0.3333, 0.5, 0.3297], ["H", 0.5, 0.8333, 0.3297], ["H", 0.5, 0.3333, 0.3297], ["H", 0.6667, 0.6667, 0.3297], ["H", 0.8333, 0.0, 0.3297], ["H", 0.6667, 0.1667, 0.3297], ["H", 0.8333, 0.5, 0.3297], ["H", 0.0, 0.8333, 0.3297], ["H", 0.0, 0.3333, 0.3297], ["Si", 1.0, 0.4988, 0.9987], ["Si", 0.1636, 0.8302, 0.0007], ["Si", 0.0011, 0.0014, 0.0004], ["Si", 0.1637, 0.3354, 0.9999], ["Si", 0.332, 0.6645, 0.9983], ["Si", 0.3302, 0.1648, 0.0002], ["Si", 0.4981, 0.4997, 0.0004], ["Si", 0.6662, 0.8303, 0.9998], ["Si", 0.497, 0.0006, 0.9997], ["Si", 0.6658, 0.3346, 0.9989], ["Si", 0.8362, 0.6676, 0.0007], ["Si", 0.83, 0.1646, 0.0005], ["C", 0.1665, 0.6653, 0.0128], ["C", 0.331, 0.9986, 0.0137], ["C", 0.1662, 0.1684, 0.0129], ["C", 0.3329, 0.5005, 0.0131], ["C", 0.4991, 0.8329, 0.0116], ["C", 0.4979, 0.3319, 0.0127], ["C", 0.6666, 0.6655, 0.0134], ["C", 0.8324, 0.9983, 0.0136], ["C", 0.6642, 0.1672, 0.0125], ["C", 0.8337, 0.4991, 0.0129], ["C", 0.9999, 0.8344, 0.0134], ["C", 0.9963, 0.3318, 0.0132], ["Si", 0.1668, 0.6661, 0.0527], ["Si", 0.333, 0.9997, 0.0532], ["Si", 0.1666, 0.1671, 0.0529], ["Si", 0.3333, 0.5002, 0.0529], ["Si", 0.4994, 0.8329, 0.0524], ["Si", 0.4995, 0.3329, 0.0528], ["Si", 0.6666, 0.6665, 0.0531], ["Si", 0.8332, 0.9995, 0.0531], ["Si", 0.6662, 0.1671, 0.0527], ["Si", 0.8335, 0.4994, 0.0527], ["Si", 0.9998, 0.8334, 0.0532], ["Si", 0.9991, 0.3331, 0.0528], ["C", 0.1667, 0.5, 0.0663], ["C", 0.3333, 0.8333, 0.0663], ["C", 0.1667, 1.0, 0.0663], ["C", 0.3333, 0.3333, 0.0663], ["C", 0.5, 0.6667, 0.0663], ["C", 0.5, 0.1667, 0.0663], ["C", 0.6667, 0.5, 0.0663], ["C", 0.8333, 0.8333, 0.0663], ["C", 0.6667, 1.0, 0.0663], ["C", 0.8333, 0.3333, 0.0663], ["C", 0.0, 0.6667, 0.0663], ["C", 0.0, 0.1667, 0.0663], ["Si", 0.1667, 0.5, 0.1062], ["Si", 0.3333, 0.8333, 0.1062], ["Si", 0.1667, 1.0, 0.1062], ["Si", 0.3333, 0.3333, 0.1062], ["Si", 0.5, 0.6667, 0.1062], ["Si", 0.5, 0.1667, 0.1062], ["Si", 0.6667, 0.5, 0.1062], ["Si", 0.8333, 0.8333, 0.1062], ["Si", 0.6667, 1.0, 0.1062], ["Si", 0.8333, 0.3333, 0.1062], ["Si", 0.0, 0.6667, 0.1062], ["Si", 0.0, 0.1667, 0.1062], ["C", 0.1667, 0.6667, 0.1195], ["C", 0.3333, 0.0, 0.1195], ["C", 0.1667, 0.1667, 0.1195], ["C", 0.3333, 0.5, 0.1195], ["C", 0.5, 0.8333, 0.1195], ["C", 0.5, 0.3333, 0.1195], ["C", 0.6667, 0.6667, 0.1195], ["C", 0.8333, 0.0, 0.1195], ["C", 0.6667, 0.1667, 0.1195], ["C", 0.8333, 0.5, 0.1195], ["C", 0.0, 0.8333, 0.1195], ["C", 0.0, 0.3333, 0.1195], ["Si", 0.1667, 0.6667, 0.1593], ["Si", 0.3333, 0.0, 0.1593], ["Si", 0.1667, 0.1667, 0.1593], ["Si", 0.3333, 0.5, 0.1593], ["Si", 0.5, 0.8333, 0.1593], ["Si", 0.5, 0.3333, 0.1593], ["Si", 0.6667, 0.6667, 0.1593], ["Si", 0.8333, 0.0, 0.1593], ["Si", 0.6667, 0.1667, 0.1593], ["Si", 0.8333, 0.5, 0.1593], ["Si", 0.0, 0.8333, 0.1593], ["Si", 0.0, 0.3333, 0.1593], ["C", 1.0, 0.5, 0.1725], ["C", 0.1667, 0.8333, 0.1725], ["C", 0.0, 0.0, 0.1725], ["C", 0.1667, 0.3333, 0.1725], ["C", 0.3333, 0.6667, 0.1725], ["C", 0.3333, 0.1667, 0.1725], ["C", 0.5, 0.5, 0.1725], ["C", 0.6667, 0.8333, 0.1725], ["C", 0.5, 1.0, 0.1725], ["C", 0.6667, 0.3333, 0.1725], ["C", 0.8333, 0.6667, 0.1725], ["C", 0.8333, 0.1667, 0.1725], ["Si", 1.0, 0.5, 0.2124], ["Si", 0.1667, 0.8333, 0.2124], ["Si", 0.0, 0.0, 0.2124], ["Si", 0.1667, 0.3333, 0.2124], ["Si", 0.3333, 0.6667, 0.2124], ["Si", 0.3333, 0.1667, 0.2124], ["Si", 0.5, 0.5, 0.2124], ["Si", 0.6667, 0.8333, 0.2124], ["Si", 0.5, 1.0, 0.2124], ["Si", 0.6667, 0.3333, 0.2124], ["Si", 0.8333, 0.6667, 0.2124], ["Si", 0.8333, 0.1667, 0.2124], ["C", 0.1667, 0.6667, 0.2257], ["C", 0.3333, 0.0, 0.2257], ["C", 0.1667, 0.1667, 0.2257], ["C", 0.3333, 0.5, 0.2257], ["C", 0.5, 0.8333, 0.2257], ["C", 0.5, 0.3333, 0.2257], ["C", 0.6667, 0.6667, 0.2257], ["C", 0.8333, 0.0, 0.2257], ["C", 0.6667, 0.1667, 0.2257], ["C", 0.8333, 0.5, 0.2257], ["C", 0.0, 0.8333, 0.2257], ["C", 0.0, 0.3333, 0.2257], ["H", 0.1667, 0.6667, 0.2483], ["H", 0.3333, 0.0, 0.2483], ["H", 0.1667, 0.1667, 0.2483], ["H", 0.3333, 0.5, 0.2483], ["H", 0.5, 0.8333, 0.2483], ["H", 0.5, 0.3333, 0.2483], ["H", 0.6667, 0.6667, 0.2483], ["H", 0.8333, 0.0, 0.2483], ["H", 0.6667, 0.1667, 0.2483], ["H", 0.8333, 0.5, 0.2483], ["H", 0.0, 0.8333, 0.2483], ["H", 0.0, 0.3333, 0.2483], ["O", 0.7982, 0.9928, 0.7805], ["Pr", 0.4847, 0.6343, 0.9223], ["O", 0.3268, 0.6506, 0.9635], ["O", 0.5198, 0.402, 0.6628], ["O", 0.5267, 0.1035, 0.8799], ["Pr", 0.3744, 0.4849, 0.8271], ["O", 0.1107, 0.6189, 0.7321], ["O", 0.9953, 0.0068, 0.9653], ["O", 0.4906, 0.5024, 0.6109], ["Pr", 0.466, 0.8368, 0.7849], ["O", 0.0248, 0.1918, 0.872], ["O", 0.4973, 0.3861, 0.7899], ["Pr", 0.8671, 0.1425, 0.7409], ["O", 0.1865, 0.5032, 0.6644], ["Al", 0.5534, 0.3341, 0.8201], ["O", 0.282, 0.9589, 0.9156], ["O", 0.8244, 0.5916, 0.6879], ["Al", 0.8541, 0.342, 0.8181], ["Al", 0.1649, 0.527, 0.9443], ["O", 0.4957, 0.0728, 0.6747], ["O", 0.7445, 0.4233, 0.8185], ["O", 0.8368, 0.8594, 0.7201], ["Pr", 0.0196, 0.7698, 0.7217], ["O", 0.8736, 0.3149, 0.7823], ["Al", 0.9112, 0.958, 0.6883], ["O", 0.5239, 0.8587, 0.9131], ["O", 0.4555, 0.8466, 0.7362], ["Pr", 0.2535, 0.0041, 0.7958], ["O", 0.4414, 0.5595, 0.7202], ["Pr", 0.4297, 0.0463, 0.7287], ["O", 0.4039, 0.296, 0.9053], ["O", 0.1788, 0.7787, 0.6786], ["Pr", 0.6709, 0.3253, 0.6871], ["O", 0.7119, 0.2218, 0.7275], ["Pr", 0.3457, 0.825, 0.8832], ["O", 0.5142, 0.5064, 0.9656], ["O", 0.1613, 0.3489, 0.9659], ["Pr", 0.7699, 0.7654, 0.778], ["O", 0.9172, 0.6056, 0.8772], ["O", 0.8332, 0.0344, 0.9179], ["O", 0.1609, 0.823, 0.6144], ["Pr", 0.2656, 0.9924, 0.6528], ["O", 0.8245, 0.1506, 0.6144], ["Al", 0.9144, 0.0182, 0.8872], ["O", 0.7737, 0.1859, 0.8382], ["Pr", 0.625, 0.631, 0.6891], ["O", 0.5014, 0.3922, 0.8495], ["Pr", 0.3441, 0.3728, 0.7501], ["Pr", 0.6482, 0.1035, 0.9246], ["Al", 0.8341, 0.9935, 0.953], ["O", 0.8452, 0.6158, 0.7576], ["O", 0.4598, 0.6563, 0.8679], ["O", 0.8358, 0.6605, 0.966], ["Pr", 0.9499, 0.0789, 0.8229], ["O", 0.0844, 0.9892, 0.6806], ["O", 0.1463, 0.6354, 0.9138], ["Al", 0.5042, 0.3598, 0.6277], ["O", 0.6802, 0.8351, 0.965], ["O", 0.045, 0.9763, 0.8996], ["Pr", 0.195, 0.2176, 0.9298], ["O", 0.9849, 0.9869, 0.6129], ["O", 0.4805, 0.0086, 0.965], ["O", 0.8153, 0.1399, 0.9661], ["O", 0.1843, 0.3486, 0.6127], ["O", 0.0139, 0.5033, 0.9645], ["Pr", 0.0168, 0.4136, 0.883], ["Pr", 0.6362, 0.9836, 0.652], ["O", 0.4875, 0.7407, 0.6648], ["Pr", 0.3332, 0.6013, 0.6297], ["O", 0.165, 0.8384, 0.9661], ["O", 0.964, 0.8669, 0.808], ["O", 0.7887, 0.9095, 0.8603], ["O", 0.2186, 0.7637, 0.7965], ["O", 0.6706, 0.8291, 0.6112], ["Al", 0.8279, 0.8353, 0.6261], ["O", 0.5123, 0.3132, 0.7279], ["Al", 0.674, 0.5128, 0.9526], ["O", 0.5955, 0.7149, 0.8154], ["Al", 0.6061, 0.8, 0.8485], ["O", 0.7927, 0.8434, 0.661], ["O", 0.1036, 0.3154, 0.7472], ["Pr", 0.3028, 0.6623, 0.7045], ["O", 0.6876, 0.5813, 0.9187], ["Pr", 0.664, 0.4169, 0.8855], ["O", 0.6651, 0.3506, 0.9642], ["O", 0.4804, 0.0622, 0.7756], ["Al", 0.3163, 0.9881, 0.9511], ["Pr", 0.6923, 0.3691, 0.7624], ["O", 0.4833, 0.9658, 0.6141], ["O", 0.836, 0.6819, 0.6137], ["Pr", 0.0092, 0.698, 0.8332], ["Pr", 0.2985, 0.1275, 0.8682], ["O", 0.8666, 0.3675, 0.6615], ["O", 0.8013, 0.32, 0.9028], ["O", 0.3169, 0.145, 0.9653], ["O", 0.4779, 0.1501, 0.828], ["Pr", 0.0064, 0.2766, 0.65], ["O", 0.3346, 0.5524, 0.7829], ["O", 0.3551, 0.1902, 0.6142], ["O", 0.201, 0.9808, 0.7474], ["O", 0.2191, 0.4458, 0.9163], ["Pr", 0.9816, 0.6098, 0.6508], ["Pr", 0.1075, 0.5198, 0.7735], ["O", 0.0285, 0.4699, 0.8312], ["O", 0.652, 0.3496, 0.6134], ["O", 0.0432, 0.5092, 0.6122], ["O", 0.8718, 0.0997, 0.6856], ["Pr", 0.0082, 0.7519, 0.9205], ["Al", 0.5868, 0.0909, 0.8458], ["O", 0.2038, 0.1869, 0.8224], ["O", 0.5245, 0.9067, 0.8397], ["O", 0.2079, 0.8893, 0.8515]]}, "definitions": "The barrier for holes is the channel's valence edge less the insulator's, and that for electrons is the insulator's conduction edge less the channel's. By our own rule, the glass's valence edge passes over one filled level for every 20 anions, which in oxides usually puts it 0.2 to 0.7 eV under the highest, and with nitrogen can put it further. Its conduction edge passes over up to as many empty levels that are spread over fewer than ten atoms.", "run_times": ["r²SCAN and HSE06 on the channel's crystal in our DFT code (8 atoms): 8 s on 16 vCPUs (Intel Xeon).", "melt, quench and vibrations of the glass with PET-MAD, 6 runs (100 atoms): 1,704 to 2,248 s each on 4 vCPUs (AMD EPYC).", "r²SCAN relaxation of the glass in our DFT code, 6 runs (100 atoms): 174 to 504 s each on 16 vCPUs (AMD EPYC).", "levels of the glass in our DFT code, once with HSE06 and twice with dielectric-dependent PBE0, 6 runs (100 atoms): 369 to 970 s each on 16 vCPUs (AMD EPYC, Intel Xeon).", "melt and quench of the insulator on the channel with PET-MAD, 10 runs (280 atoms): 522 to 3,411 s each on 16 vCPUs (AMD EPYC, Intel Xeon).", "r²SCAN relaxation of the stack in our DFT code, 10 runs (376 atoms): 216 to 668 s each on 16 vCPUs (AMD EPYC, Intel Xeon)."]}